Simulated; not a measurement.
{"formula": "MoSeS", "space_group": "P6_3mc", "property": "electronic permittivity and Born charges", "method": {"name": "HSE06 perturbation theory, with the ions held, on the structure from r²SCAN+rVV10", "program": "dft", "known_error": "In our tests of HSE06 on 19 crystals without moments, the electronic permittivity was typically 2% from the measured one, and at worst 35% too low."}, "notes": ["The indices and the reflectance, at normal incidence, hold well below the gap and above the vibrations, and the polarisability is by Clausius and Mossotti's relation. A single permittivity is a mean over directions, and the single index and the reflectance follow from the mean electronic permittivity. The principal indices are listed lowest first, and the birefringence is their spread.", "Tensors have x along a and y in the plane of a and b, and a Born tensor is that of the atom at its site's listed position, with a row for each direction of the field.", "The structure's stability wasn't tested in HSE06."], "caution": "Some of these results are doubtful; see the notes after them.", "values": {"electronic_permittivity": 12.0, "refractive_index": 3.47, "principal_refractive_indices": [2.452, 3.882, 3.882], "birefringence": 1.43, "reflectance_below_the_gap": 0.305, "electronic_polarisability_Å3_per_formula_unit": 10.9, "electronic_permittivity_tensor": [[15.1, 0, 0], [0, 15.1, 0], [0, 0, 6.01]], "born_charges_e": [{"site": "Mo", "mean": -1.16, "tensor": [[-1.44, 0, 0], [0, -1.44, 0], [0, 0, -0.61]]}, {"site": "Se", "mean": 0.82, "tensor": [[0.99, 0, 0], [0, 0.99, 0], [0, 0, 0.49]]}, {"site": "S", "mean": 0.34, "tensor": [[0.45, 0, 0], [0, 0.45, 0], [0, 0, 0.12]]}]}, "structure": {"cell": {"a": 3.238, "c": 12.733}, "sites": [["Mo", "2b", "1/3", "2/3", 0], ["Se", "2b", "1/3", "2/3", 0.367], ["S", "2b", "1/3", "2/3", 0.6195]], "relaxed_in": "r²SCAN+rVV10", "starting_structure": "a calculated one from the Open Quantum Materials Database"}, "ground_state": {"method": "r²SCAN+rVV10", "program": "dft", "energy_above_hull_meV_per_atom": 6, "magnetic_order": "none"}, "notes_on_the_results": {"notes": ["Where the gap without exact exchange is narrow or closed, as it is here, HSE06's electronic permittivity can be far off.", "The remaining notes are on the crystal's structure and ground state.", "At its size, the gap in r²SCAN+rVV10 is typically 20 to 40% too narrow, by our tests, and can be under half the real one."]}, "run_times": {"this_property": ["HSE06 single point (6 atoms, 72 k-points): 12 s on 16 vCPUs (AMD EPYC).", "HSE06 DFPT permittivity and Born charges with their ground state (6 atoms, 72 k-points, 576-point k-mesh for the field's response in a reduced basis, 784-point k-mesh for the sum of the electric susceptibility, 16-point k-mesh for the exact exchange in that response): 7.0 min on 32 vCPUs (AMD EPYC).", "Together these used 3.8 vCPU-hours."]}}